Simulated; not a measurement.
{"formula": "Y3Pt2Al3", "space_group": "Pnma", "property": "Bader charges", "method": {"name": "r²SCAN, with Bader's analysis of the density", "program": "our DFT code", "known_error": "In our tests on over 100 crystals, our DFT code's and VASP's mean charges of an element differed by 0.01 e in the median, and by about 0.3 e at most, in perchlorates, where our DFT code's match a calculation with all the electrons."}, "notes": ["Sites are numbered by element in the order of the structure's list, and are given only where an element's atoms differ by 0.05 e or more.", "A Bader charge is not an oxidation state: in a salt it's usually smaller, and in an alloy it also counts how the atoms share the space.", "Our own script averages the atoms' charges, and gives any maximum of the density on a bond between two like atoms of a non-metal or metalloid to those atoms.", "Electrons between the atoms, as in an electride, count as an atom's unless the density has a maximum there.", "The values leave out spin–orbit coupling."], "structure": {"cell": {"a": 8.066, "b": 14.903, "c": 5.669}, "sites": [["Y", "4c", 0.1836, 0.25, 0.1295], ["Y", "8d", 0.0399, 0.1106, 0.6171], ["Pt", "8d", 0.1025, 0.6058, 0.8742], ["Al", "4c", 0.3371, 0.25, 0.6147], ["Al", "8d", 0.1813, 0.0352, 0.1135]], "relaxed_in": "r²SCAN", "starting_structure": "a calculated one from the Alexandria database"}, "values": {"mean_charges_e": {"Y": 1.63, "Pt": -3.47, "Al": 0.69}, "charges_of_unlike_sites_e": {"Al1": -0.21, "Al2": 1.13}, "mean_basin_volumes_Å3": {"Y": 16.7, "Pt": 36.2, "Al": 16.0}}, "ground_state": {"method": "r²SCAN", "program": "our DFT code", "energy_above_hull_meV_per_atom": 59, "magnetic_order": "none"}, "run_times": {"this_property": ["Our DFT code, r²SCAN single point with Bader charges (32 atoms, 140 k-points): 50 s on 16 vCPUs (Intel Xeon)."]}}